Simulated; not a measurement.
{"formula": "TiBe12", "space_group": "I4/mmm", "property": "the elastic constants, and the bulk, shear and Young's moduli", "method": {"name": "small strains, starting from the crystal as relaxed in PBEsol", "program": "our DFT code", "run_in": "PBEsol", "as_run": ["Our DFT code strained the relaxed crystal, in PBEsol."], "in_general": "The cell is strained slightly along each independent direction, its atoms are relaxed, and the elastic constants are read from the stresses, in the ground state's own method and magnetic order. The moduli are Hill's means for a dense polycrystal at 0 K. They say how a perfect crystal gives at first, and nothing of when it yields or breaks. Our DFT code, VASP or ABINIT gives the forces and stresses, and our own scripts fit the constants to them. Outside our DFT code they also relax the atoms, and they correct VASP's stress for its cutoff."}, "notes": ["Our DFT code strained the relaxed crystal, in PBEsol."], "values": {"bulk_modulus_in_GPa": 129, "shear_modulus_in_GPa": 138, "Young's_modulus_in_GPa": 305}, "structure": {"cell": {"a": 7.291, "c": 4.136}, "sites": [["Ti", "2a", 0, 0, 0], ["Be", "8f", 0.25, 0.25, 0.25], ["Be", "8i", 0.3509, 0, 0], ["Be", "8j", 0.283, 0.5, 0]], "relaxed_in": "PBEsol", "starting_structure": "a calculated one from the Materials Project"}, "notes_on_the_results": {"notes": ["Elastic constants in GPa (atoms relaxed under strains of about 2%, x along a and y in the plane of a and b): C₁₁ = 361, C₁₂ = −2.0, C₁₃ = 35.5, C₃₃ = 299, C₄₄ = 131, C₆₆ = 118.", "A polycrystal, by Hill's mean: bulk modulus 129 GPa, shear modulus 138 GPa, Young's modulus 305 GPa, Poisson's ratio 0.11."]}, "run_times": {"this_calculation": ["Our DFT code, PBEsol relaxation in a fixed cell for the elastic constants, 4 runs (13 atoms, 16×16×16 k-mesh): from 15 s (4 steps) to 36 s (5 steps) on 16 vCPUs (AMD EPYC), summing to 1.8 min."]}}